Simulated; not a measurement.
{"formula": "ZnInGaO4", "space_group": "R3m", "property": "point defect", "of": {"defect": "interstitial Fe"}, "method": {"name": "HSE06 supercell at one k-point, with the atoms relaxed from where r²SCAN left them after a search in PBEsol, and corrected for its size", "program": "VASP 6.6.1, with our DFT code for the band gap and the permittivities, and pydefect 0.10.1 for the correction", "known_error": "Twelve levels of V to Ni in five semiconductors, none an oxide or halide, lay 0.2 eV too near the valence band on average and up to 0.75; those tests had no relaxation in the hybrid. This method failed a later check on impurities of many sorts, though it would have passed without the cases in Ge. It missed 11 of 52 measured levels, and we allowed at most a fifth. With each missed one put at a band edge, it was off by 17% of the gap on average, and a guess of mid-gap by 24%. That leaves out 54 more, which it hadn't settled or hadn't been run for. Of the 33 in hosts other than Ge it missed 2, and was off by 9%, against that guess's 24%."}, "notes": ["Charges from +4 to 0 were calculated, in a supercell of 63 atoms whose images lie 9.9 Å apart. There, at one mean-value k-point, away from Γ, VASP relaxed 48 defect structures with PBEsol, and then, with r²SCAN, the best at each charge that the defect held. A relaxation stops, often at its first step in the second functional, once it is predicted to gain under 4 meV more in the first or 8 meV in the second, and that gain is counted. One that runs out of steps may have up to 50 meV left. The size correction (after Kumagai and Oba) uses a static permittivity of 9.4 to 13.0 by axis.", "Only its likeliest places were calculated, so a lower one may have been missed. Only the nearest neighbours are listed, so longer bonds may be left out.", "The remaining notes are on the crystal's structure and ground state.", "The gap of an oxide of Zn, Cd, In or tetravalent Sn in r²SCAN is often half the real one."], "caution": "Some of these results are doubtful; see the notes after them.", "structure": {"cell": {"a": 3.311, "c": 25.764}, "sites": [["Zn", "3a", 0, 0, 0], ["In", "3a", 0, 0, 0.2157], ["Ga", "3a", 0, 0, 0.4316], ["O", "3a", 0, 0, 0.0977], ["O", "3a", 0, 0, 0.3553], ["O", "3a", 0, 0, 0.5074], ["O", "3a", 0, 0, 0.9235]], "relaxed_in": "r²SCAN", "starting_structure": "a calculated one from the Materials Project"}, "values": {"stable_charges": null, "transition_levels": null}, "ground_state": {"method": "r²SCAN", "program": "our DFT code", "energy_above_hull_meV_per_atom": 22, "magnetic_order": "none"}, "notes_on_the_results": {"notes": ["The defect's levels aren't settled, since at a charge of 0 a run didn't finish or didn't settle. The study goes on without counting those runs of the defect, so none of the numbers below is settled.", "VASP then relaxed the perfect cell and seven of the defect's structures in HSE06, on the same lattice. The perfect cell's atoms moved by up to 0.02 Å, which gained 0.02 eV, and the defect's structures were given the same moves beforehand. The valence-band top is the perfect cell's highest level, moved by r²SCAN's step from its k-point to the true top. The gap of 3.03 eV is HSE06's by our DFT code on r²SCAN's structure, plus the 0.02 eV by which relaxing widened it at the cell's k-point.", "As the Fermi level rises through the gap, the defect's charge goes from +3 to +2, then +1, then 0. (+3/+2) lies 1.18 eV above the valence-band top and 1.85 eV below the conduction-band bottom. (+2/+1) isn't settled: at a charge of +1, a further electron may well be held like the one before it, but this method can't show by how much. (+1/0) isn't settled: at a charge of +1, a further electron may well be held like the one before it, but this method can't show by how much. It isn't known whether the defect can turn negative.", "Counting from the valence-band top, the study from r²SCAN's energies, in HSE06's gap of 3.01 eV on r²SCAN's structure, has (+3/+2) at 1.55 eV; (+2/+1) not settled; (+1/0) not settled.", "At a charge of +2, with four unpaired electrons and 92% of the atoms' spin on one Fe, it has 6 O at 2.00 to 2.35 Å and 3 Zn at 2.42 Å. At a charge of +3, with five unpaired electrons and 85% of the atoms' spin on one Fe, it has 6 O at 1.94 to 2.25 Å.", "The defect's own relaxation in HSE06 gained 0.07 eV at +4, 0.04 eV at +3, 0.02 eV at +2, 0.03 eV at +1 and 0.12 eV at 0.", "At a charge of +3 the defect can capture an electron from the conduction-band bottom, which frees 1.85 eV. Its luminescence isn't settled, since its levels aren't, so these numbers are only for information. The atoms then move, by 1.9 amu^½ Å in mass-weighted distance, and give 0.98 eV to phonons, so the emission peaks at 0.87 eV. Of that relaxation, 0.29 eV is the correction for the cell's size, mostly for the ions' polarisation beyond it. The motion and its forces are only those within the cell. By the forces that set off that motion, the phonons' mean energy is 63 meV, and so the Huang–Rhys factor is 16. That makes the band 0.59 eV wide at half its height in the cold, and 0.64 eV at 300 K. The two states' parabolas cross 0.19 eV up, which is the classical barrier to capture without light. Any error in HSE06's gap passes into these energies.", "At a charge of 0 at least one starting structure didn't settle, or rearranged the whole cell, and is left out. Where Fe has a partly filled d or f shell, its levels are less sure, since its starting structures and spins come from semilocal functionals, and a hybrid too can misplace such a shell.", "These further numbers aren't settled. Another state at a charge of 0 isn't counted, since some of the charge is in a band. If it is counted, then by HSE06's own states, at +4, +3, +2, +1 and 0, (+2/+1) lies 0.15 eV inside the conduction band, and (+1/0) lies 0.92 eV inside the conduction band. The energy of so spread an electron depends on the cell. At its one k-point, the perfect crystal's lowest empty level lies 0.98 eV above the conduction-band bottom, and the electron gains up to 0.18 eV by exchange with itself.", "No functional gave this defect settled charges or levels, so there are none to compare.", "Across a series of dopants between the atoms in this crystal, r²SCAN, HSE06 and DD-RSH-CAM agree on the trend of the levels that all three give as values. Among 9 dopants, 10 pairs of those levels have the same charges and lie at least 5% of the gap apart in some functional, and all three put 10 of these pairs in the same order. That leaves out any level that one of them doesn't settle, on which they may agree less. On whether a dopant can turn positive, negative, both or neither anywhere in the gap, they agree for 8 of the 9 whose stable charges all three give."]}, "run_times": {"this_property": ["Our DFT code, r²SCAN single point (7 atoms, 121 k-points): 4 s on 4 vCPUs (AMD EPYC).", "Our DFT code, HSE06 single point with band energies (7 atoms, 121 k-points, bands at 3 k-points): 31 s on 16 vCPUs (AMD EPYC).", "Our DFT code, r²SCAN single point with band energies (7 atoms, 432 k-points, bands at 4 k-points): 5 s on 4 vCPUs (AMD EPYC).", "Our DFT code, r²SCAN DFPT Γ-point phonons, permittivity and Born charges with their ground state (7 atoms, 256 k-points, further k-points of its own for the field's response): 15 s on 16 vCPUs (AMD EPYC).", "pydefect, finite-size charge corrections, 48 runs: 1 to 3 s each on 4 vCPUs, summing to 1.9 min.", "Its runs, timed or not, include those on the perfect crystal, and the semilocal search for the defect's structures."]}}